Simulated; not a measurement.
{"formula": "SrMgSbF", "space_group": "P4/nmm", "property": "point defect", "of": {"defect": "Sb vacancy"}, "method": {"name": "HSE06 supercell at one k-point, with the atoms held where r²SCAN left them after a search in PBEsol, and corrected for its size", "program": "VASP 6.6.1, with our DFT code for the band gap and the permittivities, and pydefect 0.10.1 for the correction", "known_error": "Seven anion vacancies' levels were 0.5 eV from measured ones on average."}, "notes": ["Charges from +3 to −3 were calculated, in a supercell of 48 atoms whose images lie 10.0 Å apart. There, at one mean-value k-point, away from Γ, VASP relaxed 18 defect structures with PBEsol, and then, with r²SCAN, the best at each charge that the defect held. A relaxation stops, often at its first step in the second functional, once it is predicted to gain under 4 meV more in the first or 8 meV in the second, and that gain is counted. One that runs out of steps may have up to 50 meV left. The size correction (after Kumagai and Oba) uses a static permittivity of 14.8 to 15.7 by axis.", "The remaining notes are on the crystal's structure and ground state.", "The gap in r²SCAN is typically 20 to 30% too narrow, by our tests.", "With spin–orbit coupling a gap in r²SCAN is usually too narrow, so it needn't be nearer the real one than the gap without."], "caution": "Some of these results are doubtful; see the notes after them.", "values": {"host_band_gap_eV": 1.69, "stable_charges": [2, 1, 0], "transition_levels": [{"charges": "+2/+1", "above_valence_band_eV": 0.21, "below_conduction_band_eV": 1.47}, {"charges": "+1/0", "above_valence_band_eV": 1.51, "below_conduction_band_eV": 0.17}]}, "structure": {"origin_choice": 2, "cell": {"a": 4.467, "c": 9.442}, "sites": [["Sr", "2c", 0.25, 0.25, 0.3725], ["Mg", "2a", 0.75, 0.25, 0], ["Sb", "2c", 0.25, 0.25, 0.8121], ["F", "2b", 0.75, 0.25, 0.5]], "relaxed_in": "r²SCAN", "starting_structure": "a calculated one from the Alexandria database"}, "ground_state": {"method": "r²SCAN", "program": "our DFT code", "energy_above_hull_meV_per_atom": 24, "magnetic_order": "none"}, "notes_on_the_results": {"notes": ["VASP then ran HSE06 on five of the defect's structures and on the perfect cell, with the atoms held. Those are the states that were stable in r²SCAN or might become so, and the hybrid hasn't tested any other charge. The valence-band top is the perfect cell's highest level, moved by r²SCAN's step from its k-point to the true top, and the gap of 1.7 eV is HSE06's by our DFT code. These values leave out spin–orbit coupling, which narrows the ground state's gap by 0.17 eV.", "As the Fermi level rises through the gap, the defect's charge goes from +2 to +1, then 0. (+2/+1) lies 0.21 eV above the valence-band top and 1.47 eV below the conduction-band bottom. (+1/0) lies 1.51 eV above the valence-band top and 0.17 eV below the conduction-band bottom. No negative state was found to be stable in the gap (though the crossing (0/−1) lies only 0.20 eV inside the conduction band).", "Counting from the valence-band top, the study from r²SCAN's energies, in the same gap, has (+2/+1) at 0.21 eV; (+1/0) at 1.46 eV.", "At a charge of +2, with one unpaired electron, its 4 nearest Mg (at first 2.85 Å away) move about 0.15 Å outwards. At a charge of +1, its 4 nearest Mg (at first 2.85 Å away) move by under 0.05 Å on average. At a charge of 0, with one unpaired electron and 52% of the atoms' spin on two Mg and two Sb, its 4 nearest Mg (at first 2.85 Å away) move about 0.15 Å inwards.", "That near the valence-band top, and at so high a charge, (+2/+1) may not lie in the gap at all, given the error of the correction for the cell's size."]}, "run_times": {"this_property": ["Our DFT code, HSE06 single point with band energies (8 atoms, 75 k-points, bands at 3 k-points): 37 s on 16 vCPUs (AMD EPYC).", "Our DFT code, r²SCAN single point with band energies (8 atoms, 147 k-points, bands at 4 k-points): 7 s on 4 vCPUs (AMD EPYC).", "Our DFT code, r²SCAN DFPT Γ-point phonons, permittivity and Born charges with their ground state (8 atoms, 72 k-points, 200-point k-mesh for the density and further k-points of its own for the field's response): 53 s on 16 vCPUs (AMD EPYC).", "pydefect, finite-size charge corrections, 26 runs: 1 to 3 s each on 4 vCPUs, summing to 54 s.", "Its runs, timed or not, include those on the perfect crystal, and the semilocal search for the defect's structures."]}}